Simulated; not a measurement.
{"formula": "YSiO2N", "space_group": "C2/c", "property": "point defect", "of": {"defect": "Zr on Y's site", "site": ["Y", "4e", 0, 0.0084, 0.25]}, "method": {"name": "HSE06 supercell at one k-point, with the atoms held where r²SCAN left them after a search in PBEsol, and corrected for its size", "program": "VASP 6.6.1, with our DFT code for the band gap and the permittivities, and pydefect 0.10.1 for the correction"}, "notes": ["VASP then ran HSE06 on five of the defect's structures and on the perfect cell, with the atoms held. Those are the states that were stable in r²SCAN or might become so, with any other spin that lay lowest in PBEsol but that neither of the two could hold, and the hybrid hasn't tested any other charge. The valence-band top is the perfect cell's highest level, moved by r²SCAN's step from its k-point to the true top, and the gap of 5.8 eV is HSE06's by our DFT code.", "Where Zr has a partly filled d or f shell, its levels are less sure, since its structures and spins come from semilocal functionals, and a hybrid too can misplace such a shell.", "Only the nearest neighbours are listed, so longer bonds may be left out.", "The remaining notes are on the crystal's structure and ground state.", "The gap in r²SCAN is typically 20 to 30% too narrow, by our tests."], "caution": "Some of these results are doubtful; see the notes after them.", "values": {"host_band_gap_eV": 5.77, "stable_charges": null, "transition_levels": [{"charges": "+1/0", "above_valence_band_eV": 4.66, "below_conduction_band_eV": 1.11}, {"charges": "0/-3", "above_valence_band_eV": null, "below_conduction_band_eV": null}]}, "structure": {"cell": {"a": 7.03, "b": 12.197, "c": 18.19, "beta": 90.86}, "sites": [["Y", "4a", 0, 0, 0], ["Y", "4e", 0, 0.0084, 0.25], ["Y", "4e", 0, 0.3186, 0.25], ["Y", "4e", 0, 0.6551, 0.25], ["Y", "8f", 0.0196, 0.3344, 0.5006], ["Si", "8f", 0.0798, 0.1722, 0.6288], ["Si", "8f", 0.205, 0.2106, 0.1211], ["Si", "8f", 0.2161, 0.4562, 0.125], ["O", "8f", 0.1383, 0.1535, 0.1982], ["O", "8f", 0.1435, 0.1555, 0.042], ["O", "8f", 0.1641, 0.4841, 0.7028], ["O", "8f", 0.1663, 0.483, 0.5465], ["O", "8f", 0.1942, 0.1769, 0.708], ["O", "8f", 0.1966, 0.175, 0.5516], ["N", "8f", 0.0421, 0.0524, 0.8732], ["N", "8f", 0.0538, 0.2888, 0.8746], ["N", "8f", 0.0966, 0.3355, 0.123]], "relaxed_in": "r²SCAN", "starting_structure": "a measured one from the Crystallography Open Database"}, "ground_state": {"method": "r²SCAN", "program": "our DFT code", "energy_above_hull_meV_per_atom": 0, "magnetic_order": "none"}, "notes_on_the_results": {"notes": ["By its imaginary polar vibration the perfect crystal would distort at 0 K, and these numbers are for the undistorted form.", "Charges from +1 to −3 were calculated, in a supercell of 180 atoms whose images lie 12.2 Å apart. There, at one mean-value k-point, away from Γ, VASP relaxed 22 defect structures with PBEsol, and then, with r²SCAN, the best at each charge that the defect held. A relaxation stops, often at its first step in the second functional, once it is predicted to gain under 4 meV more in the first or 8 meV in the second, and that gain is counted. One that runs out of steps may have up to 50 meV left. The size correction (after Kumagai and Oba) uses a static permittivity taken as 11 to 32 by axis. In our DFT code's perturbation theory with r²SCAN a polar vibration is imaginary, at 31i cm⁻¹, so the crystal has no static permittivity of its own, and that vibration is taken as real and very soft. Of three sites it is on the one that is lowest at a charge of +1, by 0.09 and 0.19 eV in PBEsol. Its other charges were started only there, and on another site its levels may differ. Of the five sites that Y has, only three were calculated.", "The study in r²SCAN has these doubts. The closed shell at a charge of −1 came out unstable beside a stable open one, from whose structure it wasn't started. So a lower form or spin of it may have been missed, and its energy and levels aren't settled. The hybrid ran only on its structures, so a level beside a charge of −1 isn't settled here either.", "As the Fermi level rises through the gap, the defect's charge seems to go from +1 to 0, then −3. (+1/0) lies 4.66 eV above the valence-band top and 1.11 eV below the conduction-band bottom. (0/−3) isn't settled, and came out 5.02 eV above the valence-band top and 0.74 eV below the conduction-band bottom. It takes more than one electron at once (negative U), and there the charge −1 lies 0.58 eV higher and −2 lies 0.17 eV higher.", "Counting from the valence-band top, the study from r²SCAN's energies, in the same gap, has (+1/0) at 4.73 eV; (0/−3) at 4.97 eV. Not all of that study's levels are settled.", "At a charge of +1, it has 4 O at 2.05 to 2.31 Å and 2 N at 2.21 Å, where Y had 4 O at 2.24 to 2.50 Å and 2 N at 2.37 Å. At a charge of 0, with one unpaired electron and 93% of the atoms' spin on one Zr, it has 4 O at 2.18 to 2.56 Å and 2 N at 2.24 to 2.33 Å, where Y had 5 O at 2.24 to 2.75 Å and 2 N at 2.37 Å (of which 1 O is now 2.99 Å away). At a charge of −3, it has 3 O at 1.95 to 2.37 Å and 1 N at 2.30 Å, where Y had 4 O at 2.24 to 2.50 Å and 2 N at 2.37 Å (of which 1 O is now 3.14 Å away and 1 N is now 2.98 Å away), and lies 0.8 Å off the site, and one O atom has moved 2.0 Å off its site.", "HSE06 often makes so wide a gap too narrow, by a few tenths of an eV or, in the widest, by over 2 eV, so levels may lie further from one edge or both than is given, and one just inside the true gap may be missed."], "on_the_method": {"known_error": "Twenty donors' levels were 0.13 eV from measured ones on average, but the eight deeper than 0.1 eV were 0.3 off and the worst 1.2."}}, "run_times": {"this_property": ["Our DFT code, r²SCAN single point (60 atoms, 12 k-points): 6 s on 16 vCPUs (AMD EPYC).", "Our DFT code, HSE06 single point with band energies (60 atoms, 9 k-points, bands at 4 k-points): 9.0 min on 16 vCPUs (AMD EPYC).", "Our DFT code, r²SCAN single point with band energies (60 atoms, 30 k-points, bands at 4 k-points): 13 s on 16 vCPUs (AMD EPYC).", "Our DFT code, r²SCAN DFPT Γ-point phonons, permittivity and Born charges with their ground state (60 atoms, 12 k-points, further k-points of its own for the field's response): 3.6 min on 16 vCPUs (AMD EPYC).", "pydefect, finite-size charge corrections, 29 runs: 2 to 4 s each on 4 vCPUs, summing to 77 s.", "Its runs, timed or not, include those on the perfect crystal, and the semilocal search for the defect's structures."]}}